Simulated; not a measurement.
{"formula": "MgAl2O4", "space_group": "Fd-3m", "property": "a dopant's or impurity's charge states, levels and formation energy", "of": {"defect": "interstitial Mo"}, "series": ["Guests between the atoms in MgAl2O4 (Fd-3m)", "Mo between the atoms in different crystals"], "results": {"r²SCAN": {"method": {"name": "r²SCAN supercell at one k-point, searched from several starting structures in PBEsol, corrected for its size, and set against HSE06's band edges", "program": "VASP 6.6.1 for the supercells and the alignment of the band edges, and our DFT code for the host's permittivities, gap in HSE06 and competing phases, with our own scripts for the search, the relaxations and the size correction", "known_error": "As it's run here, against 10 measured levels of interstitials (all in Si or Ge), this method was 0.08 eV off on average, or 7% of the gap (18% at worst), where guessing mid-gap is 27% off. Any that it didn't find in the gap (2) count as at its edge. That passed our mark. As it's run here, against 33 measured levels of 4d and 5d metals on a site (21 in Si or Ge), this method was 0.18 eV off on average, or 14% of the gap (35% at worst), and mostly too high, where guessing mid-gap is 26% off. Any that it didn't find in the gap (5) count as at its edge. That passed our mark. The tests of the method as it's run here weren't blind: the calculation, and our rules for which values count, were refined after results on those cases had been seen, though nothing was fitted to them. Formation energies were checked only for 8 interstitial 3d metals in Si, and were 0.43 eV (16%) from measured ones on average, and mostly too low.", "formation_energies": "They are VASP's, and aren't shifted to our DFT code's, since no repeat in that code gave one. Only one of the host's elements is set by our DFT code's formation energy of the host. VASP's PAW files here are lighter, and on 247 binary compounds such files' formation energies differed from our DFT code's by 2% on average, but by up to 0.6 eV an ion in oxides."}, "values": {"stable_charges": null, "transition_levels": null, "formation_energy_with_fermi_level_at_valence_band_top_eV": null, "formation_energy_with_fermi_level_in_mid_gap_eV": null}}, "HSE06": {"method": {"name": "HSE06 supercell at one k-point, with the atoms relaxed from where r²SCAN left them after a search in PBEsol, and also from where the other hybrid did, and corrected for its size", "program": "Our DFT code, after the semilocal runs in VASP 6.6.1, with our own scripts for the search, the relaxations and the size correction", "known_error": "As it's run here, against 9 measured levels of interstitials (all in Si or Ge), this method was 0.13 eV off on average, or 12% of the gap (28% at worst), where guessing mid-gap is 26% off. Any that it didn't find in the gap (2) count as at its edge. That missed our pass mark, since it lacked over a fifth of the levels. It gave no value for 1 more. As it's run here, against 33 measured levels of 4d and 5d metals on a site (21 in Si or Ge), this method was 0.12 eV off on average, or 10% of the gap (32% at worst), and mostly too high, where guessing mid-gap is 26% off. Any that it didn't find in the gap (6) count as at its edge. That passed our mark. The tests of the method as it's run here weren't blind: the calculation, and our rules for which values count, were refined after results on those cases had been seen, though nothing was fitted to them."}, "values": {"stable_charges": null, "transition_levels": null}}, "DD-RSH-CAM": {"method": {"name": "DD-RSH-CAM supercell at one k-point, with the atoms relaxed from where r²SCAN left them after a search in PBEsol, and also from where the other hybrid did, and corrected for its size", "program": "Our DFT code, after the semilocal runs in VASP 6.6.1, with our own scripts for the search, the relaxations and the size correction", "known_error": "As it's run here, against 9 measured levels of interstitials (all in Si or Ge), this method was 0.23 eV off on average, or 20% of the gap (54% at worst), and mostly too high, where guessing mid-gap is 26% off. Any that it didn't find in the gap (2) count as at its edge. That missed our pass mark, since it lacked over a fifth of the levels. It gave no value for 1 more. As it's run here, against 31 measured levels of 4d and 5d metals on a site (21 in Si or Ge), this method was 0.17 eV off on average, or 13% of the gap (32% at worst), and mostly too high, where guessing mid-gap is 25% off. Any that it didn't find in the gap (6) count as at its edge. That passed our mark. It gave no value for 2 more. The tests of the method as it's run here weren't blind: the calculation, and our rules for which values count, were refined after results on those cases had been seen, though nothing was fitted to them."}, "values": {"stable_charges": null, "transition_levels": null}}}, "explaining_quantities": {"about": "These are for the first supercell, and the charges that came out stable, except those whose energy is only an estimate. Each functional relaxes from the last one's structure, and stops once it's predicted to gain under 8 meV more (16 in r²SCAN, after its first step), so distances may be a few hundredths of an Å off its own minimum, or still the last one's. One k-point can split bonds that should be equal, by as much as 6% for a soft centre in a narrow gap, and so a splitting of that size doesn't show a real distortion. A guest's move off its site may be false too. Orbitals are Kohn–Sham ones at the supercell's one k-point, which misses the band edges, and count from that functional's own valence-band top with no correction for the cell's charge, so they aren't transition levels. The nearest atoms needn't all be bonded.", "host_band_edges_on_r²SCAN's_structure_with_the_mean_potentials_aligned": {"r²SCAN": {"valence_band_top_eV": 0.0, "conduction_band_bottom_eV": 6.2}, "HSE06": {"valence_band_top_eV": -0.86, "conduction_band_bottom_eV": 6.32}}, "r²SCAN": {"moments_and_shares": "within VASP's atomic spheres", "by_charge": {"+6": {"is_settled": false, "nearest_atoms_Å": {"O": [1.83, 1.83, 1.9, 1.92, 2.06, 2.06]}, "largest_move_of_a_host_atom_Å": 1.42, "the_cell's_moment_μB": 0, "highest_filled_orbital": {"eV": -0.05, "percent_on_the_guest": 0}, "lowest_empty_orbital": {"eV": 1.94, "percent_on_the_guest": 71}}, "+5": {"is_settled": false, "nearest_atoms_Å": {"O": [1.83, 1.93, 1.99, 2.0, 2.05, 2.08]}, "largest_move_of_a_host_atom_Å": 1.39, "the_cell's_moment_μB": 1, "moment_on_the_guest_μB": 0.83, "highest_filled_orbital": {"eV": 1.39, "percent_on_the_guest": 69}, "lowest_empty_orbital": {"eV": 2.21, "percent_on_the_guest": 74}}, "+4": {"is_settled": false, "nearest_atoms_Å": {"O": [2.0, 2.0, 2.02, 2.02, 2.07, 2.08]}, "largest_move_of_a_host_atom_Å": 1.36, "the_cell's_moment_μB": 2, "moment_on_the_guest_μB": 1.66, "highest_filled_orbital": {"eV": 1.84, "percent_on_the_guest": 74}, "lowest_empty_orbital": {"eV": 2.59, "percent_on_the_guest": 78}}, "+3": {"is_settled": false, "nearest_atoms_Å": {"O": [2.04, 2.06, 2.1, 2.1, 2.16, 2.17]}, "largest_move_of_a_host_atom_Å": 1.32, "the_cell's_moment_μB": 3, "moment_on_the_guest_μB": 2.49, "highest_filled_orbital": {"eV": 2.42, "percent_on_the_guest": 79}, "lowest_empty_orbital": {"eV": 4.89, "percent_on_the_guest": 85}}, "+2": {"is_settled": false, "nearest_atoms_Å": {"O": [2.11, 2.13, 2.16, 2.18, 2.19, 2.21], "Mg": [2.52, 2.52]}, "largest_move_of_a_host_atom_Å": 1.17, "the_cell's_moment_μB": 2, "moment_on_the_guest_μB": 1.7, "highest_filled_orbital": {"eV": 4.43, "percent_on_the_guest": 84}, "lowest_empty_orbital": {"eV": 5.63, "percent_on_the_guest": 87}}, "+1": {"is_settled": false, "nearest_atoms_Å": {"O": [2.16, 2.18, 2.23, 2.24, 2.24, 2.24], "Mg": [2.44, 2.45]}, "largest_move_of_a_host_atom_Å": 1.1, "the_cell's_moment_μB": 1, "moment_on_the_guest_μB": 0.84, "highest_filled_orbital": {"eV": 5.4, "percent_on_the_guest": 87}, "lowest_empty_orbital": {"eV": 6.51, "percent_on_the_guest": 88}}, "-1": {"is_settled": false, "nearest_atoms_Å": {"O": [1.94, 2.23, 2.25, 2.31], "Al": [2.24]}, "largest_move_of_a_host_atom_Å": 1.09, "the_cell's_moment_μB": 1, "moment_on_the_guest_μB": 0.8, "highest_filled_orbital": {"eV": 4.42, "percent_on_the_guest": 74}, "lowest_empty_orbital": {"eV": 5.76, "percent_on_the_guest": 78}}, "-2": {"is_settled": false, "nearest_atoms_Å": {"O": [2.02, 2.26, 2.28, 2.33], "Al": [2.22], "Mg": [2.52]}, "largest_move_of_a_host_atom_Å": 1.13, "the_cell's_moment_μB": 0, "highest_filled_orbital": {"eV": 4.92, "percent_on_the_guest": 79}, "lowest_empty_orbital": {"eV": 6.35, "percent_on_the_guest": 72}}}}, "HSE06": {"moments_and_shares": "Hirshfeld's and Voronoi's, in our DFT code", "by_charge": {"+5": {"is_settled": false, "nearest_atoms_Å": {"O": [1.82, 1.92, 1.98, 1.99, 2.03, 2.07]}, "largest_move_of_a_host_atom_Å": 1.38, "the_cell's_moment_μB": 1, "moment_on_the_guest_μB": 0.76, "highest_filled_orbital": {"eV": 1.25, "percent_on_the_guest": 54}, "lowest_empty_orbital": {"eV": 3.52, "percent_on_the_guest": 61}}, "+4": {"is_settled": false, "nearest_atoms_Å": {"O": [1.99, 1.99, 2.0, 2.0, 2.05, 2.06]}, "largest_move_of_a_host_atom_Å": 1.36, "the_cell's_moment_μB": 2, "moment_on_the_guest_μB": 1.52, "highest_filled_orbital": {"eV": 1.8, "percent_on_the_guest": 59}, "lowest_empty_orbital": {"eV": 4.02, "percent_on_the_guest": 64}}, "+3": {"is_settled": false, "nearest_atoms_Å": {"O": [2.03, 2.05, 2.08, 2.08, 2.14, 2.15]}, "largest_move_of_a_host_atom_Å": 1.31, "the_cell's_moment_μB": 3, "moment_on_the_guest_μB": 2.31, "highest_filled_orbital": {"eV": 2.48, "percent_on_the_guest": 65}, "lowest_empty_orbital": {"eV": 6.25, "percent_on_the_guest": 66}}, "+2": {"is_settled": false, "nearest_atoms_Å": {"O": [2.11, 2.15, 2.16, 2.17, 2.18], "Mg": [2.53, 2.53]}, "largest_move_of_a_host_atom_Å": 1.17, "the_cell's_moment_μB": 2, "moment_on_the_guest_μB": 1.55, "highest_filled_orbital": {"eV": 4.59, "percent_on_the_guest": 66}, "lowest_empty_orbital": {"eV": 7.09, "percent_on_the_guest": 66}}, "+1": {"is_settled": false, "nearest_atoms_Å": {"O": [2.14, 2.16, 2.22, 2.22, 2.23, 2.23], "Mg": [2.44, 2.45]}, "largest_move_of_a_host_atom_Å": 1.1, "the_cell's_moment_μB": 1, "moment_on_the_guest_μB": 0.77, "highest_filled_orbital": {"eV": 5.57, "percent_on_the_guest": 67}, "lowest_empty_orbital": {"eV": 7.94}}, "-1": {"is_settled": false, "nearest_atoms_Å": {"O": [1.95, 2.22, 2.24, 2.31], "Al": [2.24]}, "largest_move_of_a_host_atom_Å": 1.1, "the_cell's_moment_μB": 1, "moment_on_the_guest_μB": 0.75, "highest_filled_orbital": {"eV": 4.63, "percent_on_the_guest": 52}, "lowest_empty_orbital": {"eV": 6.96, "percent_on_the_guest": 54}}, "-2": {"is_settled": false, "nearest_atoms_Å": {"O": [2.01, 2.26, 2.28, 2.33], "Al": [2.23], "Mg": [2.51]}, "largest_move_of_a_host_atom_Å": 1.13, "the_cell's_moment_μB": 0, "highest_filled_orbital": {"eV": 5.15, "percent_on_the_guest": 58}, "lowest_empty_orbital": {"percent_on_the_guest": 44}}}}, "DD-RSH-CAM": {"moments_and_shares": "Hirshfeld's and Voronoi's, in our DFT code", "by_charge": {"+6": {"is_settled": false, "nearest_atoms_Å": {"O": [1.78, 1.78, 1.85, 2.04, 2.06]}, "largest_move_of_a_host_atom_Å": 1.39, "the_cell's_moment_μB": 0, "highest_filled_orbital": {"eV": -0.11, "percent_on_the_guest": 0}, "lowest_empty_orbital": {"eV": 5.5, "percent_on_the_guest": 59}}, "+5": {"is_settled": false, "nearest_atoms_Å": {"O": [1.79, 1.91, 1.95, 1.98, 2.01, 2.05]}, "largest_move_of_a_host_atom_Å": 1.37, "the_cell's_moment_μB": 1, "moment_on_the_guest_μB": 0.78, "highest_filled_orbital": {"eV": 1.08, "percent_on_the_guest": 51}, "lowest_empty_orbital": {"eV": 5.91, "percent_on_the_guest": 61}}, "+4": {"is_settled": false, "nearest_atoms_Å": {"O": [1.97, 1.97, 1.99, 2.0, 2.04, 2.05]}, "largest_move_of_a_host_atom_Å": 1.35, "the_cell's_moment_μB": 2, "moment_on_the_guest_μB": 1.57, "highest_filled_orbital": {"eV": 1.63, "percent_on_the_guest": 58}, "lowest_empty_orbital": {"eV": 6.41, "percent_on_the_guest": 66}}, "+3": {"is_settled": false, "nearest_atoms_Å": {"O": [2.03, 2.04, 2.08, 2.08, 2.14, 2.15]}, "largest_move_of_a_host_atom_Å": 1.31, "the_cell's_moment_μB": 3, "moment_on_the_guest_μB": 2.38, "highest_filled_orbital": {"eV": 2.27, "percent_on_the_guest": 64}, "lowest_empty_orbital": {"eV": 8.81, "percent_on_the_guest": 64}}, "+2": {"is_settled": false, "nearest_atoms_Å": {"O": [2.1, 2.12, 2.15, 2.16, 2.16, 2.18], "Mg": [2.53, 2.53]}, "largest_move_of_a_host_atom_Å": 1.16, "the_cell's_moment_μB": 2, "moment_on_the_guest_μB": 1.59, "highest_filled_orbital": {"eV": 4.92, "percent_on_the_guest": 67}, "lowest_empty_orbital": {"eV": 9.78, "percent_on_the_guest": 63}}, "+1": {"is_settled": false, "nearest_atoms_Å": {"O": [2.15, 2.17, 2.22, 2.23, 2.23, 2.23], "Mg": [2.44, 2.45]}, "largest_move_of_a_host_atom_Å": 1.08, "the_cell's_moment_μB": 1, "moment_on_the_guest_μB": 0.8, "highest_filled_orbital": {"eV": 6.0, "percent_on_the_guest": 68}, "lowest_empty_orbital": {"eV": 10.07, "percent_on_the_guest": 1}}, "-1": {"is_settled": false, "nearest_atoms_Å": {"O": [1.97, 2.21, 2.23, 2.34], "Al": [2.25]}, "largest_move_of_a_host_atom_Å": 1.09, "the_cell's_moment_μB": 1, "moment_on_the_guest_μB": 0.83, "highest_filled_orbital": {"eV": 5.12, "percent_on_the_guest": 50}, "lowest_empty_orbital": {"eV": 9.44, "percent_on_the_guest": 50}}, "-2": {"is_settled": false, "nearest_atoms_Å": {"O": [2.04, 2.25, 2.27, 2.34], "Al": [2.24], "Mg": [2.51]}, "largest_move_of_a_host_atom_Å": 1.13, "the_cell's_moment_μB": 0, "highest_filled_orbital": {"eV": 5.52, "percent_on_the_guest": 55}, "lowest_empty_orbital": {"eV": 9.9, "percent_on_the_guest": 32}}, "-3": {"is_settled": false, "nearest_atoms_Å": {"O": [2.14, 2.28, 2.28, 2.34], "Al": [2.24, 2.61, 2.62, 2.64], "Mg": [2.51]}, "largest_move_of_a_host_atom_Å": 1.15, "the_cell's_moment_μB": 1, "moment_on_the_guest_μB": 0.69, "highest_filled_orbital": {"eV": 6.11, "percent_on_the_guest": 45}, "lowest_empty_orbital": {"eV": 10.15, "percent_on_the_guest": 12}}}}}, "structure": {"host": {"relaxed_in": "r²SCAN", "relaxed_by": "our DFT code", "origin_choice": 2, "cell": {"a": 8.085}, "sites": [["Mg", "8a", 0.125, 0.125, 0.125], ["Al", "16d", 0.5, 0.5, 0.5], ["O", "32e", 0.2636, 0.2636, 0.2636]], "starting_structure": "a measured one from the Crystallography Open Database"}, "defect_in_r²SCAN": {"supercell_vectors_Å": [[-8.085, -4.042, 4.042], [-4.042, 4.042, 8.085], [-4.042, 8.085, -4.042]], "the_16_nearest_atoms_from_the_guest_by_charge_Å": {"+6, not settled": [["O", 0.05, 1.82, -0.04], ["O", -1.82, -0.1, 0.11], ["O", 0.16, -0.11, -1.89], ["O", 0.11, -0.2, 1.9], ["O", 2.05, -0.19, -0.07], ["O", 0.24, -2.05, 0.1], ["Mg", -0.2, -2.1, -1.83], ["Mg", 2.08, 0.25, 1.86], ["Al", -2.07, 2.03, 0.03], ["Al", -2.01, -0.19, 2.12], ["Al", 0.12, 2.02, -2.14], ["Al", 0.14, -2.24, 2.1], ["Al", 2.27, -0.12, -2.08], ["Al", 2.24, -2.2, 0.02], ["O", -1.74, 2.0, -1.83], ["O", -2.03, 1.69, 1.89]], "+5, not settled": [["O", -1.83, -0.04, 0.11], ["O", 0.02, 1.93, -0.11], ["O", 0.2, -0.02, -1.98], ["O", 0.1, -0.19, 1.99], ["O", 2.04, -0.16, -0.06], ["O", 0.25, -2.07, 0.12], ["Mg", -0.2, -2.0, -1.83], ["Mg", 2.04, 0.31, 1.87], ["Al", -2.01, 2.07, 0.02], ["Al", -1.98, -0.14, 2.13], ["Al", 0.13, 2.03, -2.1], ["Al", 0.15, -2.18, 2.1], ["Al", 2.24, -0.06, -2.09], ["Al", 2.24, -2.16, 0.02], ["O", -2.01, 1.75, 1.9], ["O", -1.76, 2.06, -1.86]], "+4, not settled": [["O", 0.04, 0.1, -2.0], ["O", -0.04, -0.09, 2.0], ["O", 2.01, -0.13, -0.13], ["O", -2.01, 0.14, 0.13], ["O", 0.13, -2.07, 0.08], ["O", -0.13, 2.07, -0.08], ["Mg", -0.39, -1.87, -1.86], ["Mg", 0.38, 1.88, 1.86], ["Al", -2.1, -0.05, 2.06], ["Al", 2.1, 0.06, -2.05], ["Al", 0.03, -2.12, 2.07], ["Al", -0.03, 2.12, -2.07], ["Al", 2.11, -2.09, 0.01], ["Al", -2.11, 2.09, -0.01], ["O", -1.85, -1.92, 2.11], ["O", 1.85, 1.92, -2.11]], "+3, not settled": [["O", -0.09, 2.04, -0.13], ["O", -2.05, 0.07, 0.16], ["O", 0.0, -0.2, 2.09], ["O", 0.18, 0.02, -2.09], ["O", 0.22, -2.15, 0.11], ["O", 2.16, -0.18, -0.11], ["Mg", -0.29, -1.92, -1.81], ["Mg", 1.93, 0.32, 1.82], ["Al", -2.04, 2.02, 0.02], ["Al", -2.03, -0.1, 2.06], ["Al", 0.05, 2.03, -2.08], ["Al", 0.07, -2.16, 2.09], ["Al", 2.17, -0.04, -2.09], ["Al", 2.18, -2.15, 0.0], ["O", -1.85, 2.08, -1.9], ["O", -2.11, 1.82, 1.96]], "+2, not settled": [["O", -0.14, 2.1, -0.17], ["O", -2.12, 0.11, 0.18], ["O", -0.07, -0.21, 2.15], ["O", 0.19, 0.08, -2.17], ["O", 0.2, -2.18, 0.13], ["O", 2.19, -0.18, -0.15], ["Mg", 1.79, 0.41, 1.73], ["Mg", -0.4, -1.78, -1.74], ["Al", -2.06, 2.03, 0.0], ["Al", -2.05, -0.07, 2.05], ["Al", 0.03, 2.04, -2.08], ["Al", 0.03, -2.14, 2.08], ["Al", 2.14, -0.01, -2.11], ["Al", 2.15, -2.13, -0.01], ["O", -1.89, 2.11, -1.93], ["O", -2.14, 1.86, 1.96]], "+1, not settled": [["O", -0.14, 2.14, -0.17], ["O", -2.17, 0.12, 0.18], ["O", 0.18, -2.22, 0.15], ["O", -0.11, -0.2, 2.23], ["O", 0.16, 0.12, -2.23], ["O", 2.23, -0.16, -0.16], ["Mg", -0.42, -1.71, -1.69], ["Mg", 1.72, 0.43, 1.7], ["Al", -2.04, 2.02, 0.01], ["Al", -2.03, -0.05, 2.05], ["Al", 0.01, 2.03, -2.06], ["Al", 0.01, -2.1, 2.07], ["Al", 2.09, 0.0, -2.08], ["Al", 2.11, -2.1, 0.0], ["O", -1.9, 2.12, -1.92], ["O", 1.95, -2.08, 1.92]], "-1, not settled": [["O", 1.63, -0.75, 0.76], ["O", -1.57, -0.31, -1.55], ["Al", -1.7, -1.02, 1.03], ["O", -1.57, 1.58, 0.32], ["O", 0.64, 1.58, -1.56], ["Mg", 2.3, 0.68, -0.67], ["Al", -1.56, 1.55, -1.53], ["Al", 0.76, -2.52, 0.55], ["Al", 0.73, -0.56, 2.54], ["Mg", -0.35, -1.58, -2.36], ["Mg", -0.34, 2.37, 1.59], ["O", 0.8, 1.35, 2.8], ["O", 0.81, -2.79, -1.37], ["O", 2.78, 1.63, 0.87], ["O", 2.79, -0.85, -1.63], ["O", -1.64, -0.98, 2.8]], "-2, not settled": [["O", 1.73, -0.74, 0.74], ["Al", -1.64, -1.07, 1.06], ["O", -1.57, -0.28, -1.61], ["O", -1.57, 1.63, 0.3], ["O", 0.78, 1.56, -1.55], ["Mg", 2.36, 0.62, -0.61], ["Al", 0.8, -0.55, 2.46], ["Al", -1.53, 1.54, -1.52], ["Al", 0.82, -2.46, 0.53], ["Mg", -0.28, -1.57, -2.27], ["Mg", -0.28, 2.28, 1.58], ["O", 0.89, 1.36, 2.83], ["O", 0.9, -2.83, -1.38], ["O", -3.32, -0.47, 0.48], ["O", 2.83, 1.63, 0.92], ["O", 2.84, -0.89, -1.63]]}}}, "notes": {"on all the methods": ["Charges from +6 to −4 were calculated, in a supercell of 84 atoms whose images lie 9.9 Å apart. There, at one mean-value k-point, away from Γ, VASP relaxed 50 defect structures with PBEsol, and then, with r²SCAN, the best at each charge that the defect held. A relaxation stops, often at its first step in the second functional, once it is predicted to gain under 4 meV more in the first or 8 meV in the second (16 after its first step), and that gain is counted. One that runs out of steps may have up to 50 meV left. The size correction (after Kumagai and Oba) uses a static permittivity of 8.0.", "Only its likeliest places were calculated, so a lower one may have been missed.", "A guest that takes a host atom's site, and leaves that atom between the others, can count as this defect too, but the search often misses such forms. The values aren't compared with those of the two as separate defects, which may cost less.", "Only the nearest neighbours are listed, so longer bonds may be left out.", "Every value leaves out spin–orbit coupling, which in r²SCAN hardly changes the host's gap.", "The host was relaxed with its symmetry kept. On a coarser k-mesh that both codes took, VASP's gap with the supercell's PAW files differs from our DFT code's in HSE06 by −0.018 eV (−0.3%), and in DD-RSH-CAM by −0.079 eV (−0.9%). The conduction-band bottom is set by our DFT code's gap, so depths below it from VASP's cells would change by as much against VASP's own.", "DD-RSH-CAM's share of exact exchange comes from the electronic permittivity in r²SCAN, and wasn't made self-consistent. Fitted to the screening in the random-phase approximation on r²SCAN's bands, its inverse range is 1.50 Å⁻¹.", "The search can miss a lower structure. In the quickest 59 settled defects of a random sample, twelve further random starting structures at each charge that they held lowered the least energy at some Fermi level by over 0.1 eV in 8, in r²SCAN's first supercell, and by up to 1.3 eV (26% of that gap). This record's search had no such random structures.", "To scale any error here, 0.1 eV is 1.4% of this crystal's gap in HSE06. The tests and other runs of ours that the methods' notes cite mostly used earlier builds of the programs."], "on r²SCAN": ["The band edges are HSE06's, by our DFT code, 7.2 eV apart, with the top placed by VASP. Aligned by the mean electrostatic potential, HSE06's valence-band top lies 0.86 eV below r²SCAN's, and its conduction-band bottom 0.11 eV above r²SCAN's, whose gap is 6.20 eV with the supercell's settings. Unless it is said below, a deep level stays put while those edges move, so its depth changes by that edge's shift.", "The defect's levels aren't settled, since at a charge of +1 a run didn't finish or didn't settle.", "The study goes on without counting those runs of the defect, so none of the numbers below is settled.", "At a charge of +4, with two unpaired electrons and 88% of the atoms' spin on one Mo, it has 6 O at 2.00 to 2.08 Å, and 2 Mg atoms have moved 1.4 Å away from it. At a charge of +3, with three unpaired electrons and 90% of the atoms' spin on one Mo, it has 6 O at 2.04 to 2.17 Å, and 2 Mg atoms have moved 1.3 Å away from it. At a charge of +5, with one unpaired electron and 80% of the atoms' spin on one Mo, it has 6 O at 1.83 to 2.08 Å, and 2 Mg atoms have moved 1.3 to 1.4 Å away from it. At a charge of +2, with two unpaired electrons and 92% of the atoms' spin on one Mo, it has 6 O at 2.11 to 2.21 Å and 2 Mg at 2.52 Å, and 2 Mg atoms have moved 1.2 Å away from it. At a charge of +6, it has 6 O at 1.83 to 2.06 Å, and 2 Mg atoms have moved 1.4 Å away from it.", "Where the energy is below zero, the defect would form until it had moved the Fermi level.", "At a charge of +2 the defect can capture a hole from the valence-band top, which frees 4.49 eV. Its luminescence isn't settled, since its levels aren't, so these numbers are only for information. The atoms then move, by 1.5 amu^½ Å in mass-weighted distance, and give 1.35 eV to phonons, so the emission peaks at 3.14 eV. Of that relaxation, 0.52 eV is the correction for the cell's size, mostly for the ions' polarisation beyond it. The motion and its forces are only those within the cell. By the forces that set off that motion, the phonons' mean energy is 82 meV, and so the Huang–Rhys factor is 16. That makes the band 0.78 eV wide at half its height in the cold, and 0.81 eV at 300 K. The two states' parabolas cross 1.8 eV up, which is the classical barrier to capture without light. Any error in HSE06's gap passes into these energies.", "At a charge of +1 at least one starting structure didn't settle, or moved atoms too far out for this cell, and is left out. Where Mo has a partly filled d or f shell, its levels are less sure, since r²SCAN misplaces such a shell. That near the valence-band top, and at so high a charge, (+6/+5) may not lie in the gap at all, given the error of the correction for the cell's size. At a charge of +6 the correction for the cell's size is 9.2 eV. It takes the charge as a point, and hasn't been tested here at so high a charge, so what rests on that state is less sure than usual.", "The chemical potentials rest on energies at 0 K in r²SCAN, by our DFT code, of the elements, the host and any competing phases, each relaxed within its symmetry and searched for lower magnetic states in small cells. Those phases were picked from lists of known and predicted crystals by earlier calculations and learned potentials' estimates, so one may have been missed. Unmeasured cells that seem to be only the host with a little of the guest weren't counted."], "on HSE06": ["The defect's levels aren't settled, since at a charge of +1 a run didn't finish or didn't settle. The study goes on without counting those runs of the defect, so none of the numbers below is settled.", "Our DFT code then relaxed the perfect cell and 14 of the defect's structures in HSE06, on the same lattice. The perfect cell's atoms hardly moved. The valence-band top and the gap of 7.18 eV are HSE06's by our DFT code for the crystal's own cell, whose atoms were relaxed likewise, but on a k-mesh and with its symmetry kept. That hardly changed the gap.", "At each structure's end our DFT code searched for a lower electronic state, with the net spin free. The atoms were held in that search, so it can miss a state that is lower only once they have moved. For the states that count it found none more than 0.03 eV lower.", "At a charge of 0 the defect was also relaxed from the structure and spin that it has in DD-RSH-CAM, which gave no clearly lower state that it holds tightly. At a charge of −2 the defect was also relaxed from the structure and spin that it has in DD-RSH-CAM, which gave no clearly lower state that it holds tightly.", "At a charge of +4, with two unpaired electrons and 76% of the atoms' spin on one Mo, it has 6 O at 1.99 to 2.06 Å, and 2 Mg atoms have moved 1.4 Å away from it. At a charge of +5, with one unpaired electron and 72% of the atoms' spin on one Mo, it has 6 O at 1.82 to 2.07 Å, and 2 Mg atoms have moved 1.3 to 1.4 Å away from it. At a charge of +3, with three unpaired electrons and 77% of the atoms' spin on one Mo, it has 6 O at 2.03 to 2.15 Å, and 2 Mg atoms have moved 1.3 Å away from it. At a charge of +1, with one unpaired electron and 78% of the atoms' spin on one Mo, it has 6 O at 2.14 to 2.23 Å and 2 Mg at 2.45 Å, and 2 Mg atoms have moved 1.1 Å away from it.", "The defect's own relaxation in HSE06 gained 0.05 eV at +6, 0.04 eV at +5, 0.03 eV at +4, 0.03 eV at +3, 0.03 eV at +2, 0.02 eV at +1, 0.02 eV at 0, 0.02 eV at −1, 0.02 eV at −2, 0.02 eV at −3 and 0.02 eV at −4.", "At a charge of +2 the defect can capture a hole from the valence-band top, which frees 4.35 eV. Its luminescence isn't settled, since its levels aren't, so these numbers are only for information. The atoms then move, by 1.4 amu^½ Å in mass-weighted distance, and give 1.30 eV to phonons, so the emission peaks at 3.05 eV. Of that relaxation, 0.54 eV is the correction for the cell's size, mostly for the ions' polarisation beyond it. The motion and its forces are only those within the cell. By the forces that set off that motion, the phonons' mean energy is 83 meV, and so the Huang–Rhys factor is 16. That makes the band 0.78 eV wide at half its height in the cold, and 0.81 eV at 300 K. The two states' parabolas cross 1.8 eV up, which is the classical barrier to capture without light. Any error in HSE06's gap passes into these energies.", "At a charge of +1 at least one starting structure didn't settle, or moved atoms too far out for this cell, and is left out. Where Mo has a partly filled d or f shell, its levels are less sure, since its starting structures and spins come from semilocal functionals, and a hybrid too can misplace such a shell. At a charge of +5 the correction for the cell's size is 4.9 eV. It takes the charge as a point, and hasn't been tested here at so high a charge, so what rests on that state is less sure than usual."], "on DD-RSH-CAM": ["The defect's levels aren't settled, since at a charge of +1 a run didn't finish or didn't settle. The study goes on without counting those runs of the defect, so none of the numbers below is settled.", "Our DFT code then relaxed the perfect cell and 15 of the defect's structures in DD-RSH-CAM, on the same lattice. The perfect cell's atoms moved by up to 0.01 Å, which gained 0.05 eV, and the defect's structures were given the same moves beforehand. The valence-band top and the gap of 9.24 eV are DD-RSH-CAM's by our DFT code for the crystal's own cell, whose atoms were relaxed likewise, but on a k-mesh and with its symmetry kept. That narrowed the gap by 0.02 eV. DD-RSH-CAM's share of exact exchange falls from 100% at short range to 34% at long range, which is the inverse of the crystal's electronic permittivity, and is half way between at 0.3 Å.", "At each structure's end our DFT code searched for a lower electronic state, with the net spin free. The atoms were held in that search, so it can miss a state that is lower only once they have moved. At a charge of −2 the state that counts is that search's, with opposed moments and no net spin, and lies 0.04 eV below the state with no net spin from which the search began, which is part of its gain on relaxing.", "At a charge of 0 the defect was also relaxed from the structure and spin that it has in HSE06, which gave no clearly lower state that it holds tightly. At a charge of −2 the defect was also relaxed from the structure and spin that it has in HSE06, which gave no clearly lower state that it holds tightly.", "That puts (+6/+5) 6.96 eV, (+5/+4) 5.99 eV, (+4/+3) 5.31 eV, (+3/+2) 2.70 eV, (+2/+1) 1.40 eV, (+1/−1) 0.92 eV and (−1/−2) 0.43 eV below HSE06's conduction-band bottom.", "At a charge of +4, with two unpaired electrons and 78% of the atoms' spin on one Mo, it has 6 O at 1.97 to 2.05 Å, and 2 Mg atoms have moved 1.4 Å away from it. At a charge of +5, with one unpaired electron and 74% of the atoms' spin on one Mo, it has 6 O at 1.79 to 2.05 Å, and 2 Mg atoms have moved 1.3 to 1.4 Å away from it. At a charge of +3, with three unpaired electrons and 79% of the atoms' spin on one Mo, it has 6 O at 2.03 to 2.15 Å, and 2 Mg atoms have moved 1.3 Å away from it. At a charge of +6, it has 6 O at 1.78 to 2.06 Å, and 2 Mg atoms have moved 1.4 Å away from it. At a charge of +2, with two unpaired electrons and 80% of the atoms' spin on one Mo, it has 6 O at 2.10 to 2.18 Å and 2 Mg at 2.53 Å, and 2 Mg atoms have moved 1.2 Å away from it.", "The defect's own relaxation in DD-RSH-CAM gained 0.24 eV at +6, 0.17 eV at +5, 0.12 eV at +4, 0.07 eV at +3, 0.06 eV at +2, 0.04 eV at +1, 0.12 eV at 0, 0.11 eV at −1, 0.11 eV at −2, 0.08 eV at −3 and 0.06 eV at −4.", "At a charge of +2 the defect can capture a hole from the valence-band top, which frees 5.81 eV. Its luminescence isn't settled, since its levels aren't, so these numbers are only for information. The atoms then move, by 1.5 amu^½ Å in mass-weighted distance, and give 1.37 eV to phonons, so the emission peaks at 4.43 eV. Of that relaxation, 0.53 eV is the correction for the cell's size, mostly for the ions' polarisation beyond it. The motion and its forces are only those within the cell. By the forces that set off that motion, the phonons' mean energy is 85 meV, and so the Huang–Rhys factor is 16. That makes the band 0.80 eV wide at half its height in the cold, and 0.83 eV at 300 K. The two states' parabolas cross 3.6 eV up, which is the classical barrier to capture without light. Any error in DD-RSH-CAM's gap passes into these energies.", "At a charge of +1 at least one starting structure didn't settle, or moved atoms too far out for this cell, and is left out. Where Mo has a partly filled d or f shell, its levels are less sure, since its starting structures and spins come from semilocal functionals, and a hybrid too can misplace such a shell. At a charge of +6 the correction for the cell's size is 7.4 eV. It takes the charge as a point, and hasn't been tested here at so high a charge, so what rests on that state is less sure than usual."]}, "run_times": ["HSE06 single point, with a search for lower states, in our DFT code, 2 runs (84 to 85 atoms): 163 to 237 s each on 8 vCPUs (AMD EPYC).", "HSE06 relaxation, with a search for lower states, in our DFT code, 15 runs (84 to 85 atoms): 75 to 2,342 s each on 8 vCPUs (AMD EPYC, Intel Xeon).", "HSE06 band edges of the host in our DFT code (14 atoms): 12 s on 16 vCPUs (AMD EPYC).", "HSE06 relaxation of the host's own cell in our DFT code (14 atoms): 20 s on 8 vCPUs (AMD EPYC).", "HSE06 band edges of the host in our DFT code (14 atoms): 80 s on 8 vCPUs (Intel Xeon).", "DD-RSH-CAM single point, with a search for lower states, in our DFT code, 2 runs (84 to 85 atoms): 335 to 398 s each on 8 vCPUs (AMD EPYC).", "DD-RSH-CAM relaxation, with a search for lower states, in our DFT code, 16 runs (84 to 85 atoms): 305 to 5,246 s each on 8 vCPUs (AMD EPYC, Intel Xeon).", "DD-RSH-CAM band edges of the host in our DFT code (14 atoms): 18 s on 16 vCPUs (AMD EPYC).", "DD-RSH-CAM relaxation of the host's own cell in our DFT code (14 atoms): 108 s on 8 vCPUs (Intel Xeon).", "DD-RSH-CAM band edges of the host in our DFT code (14 atoms): 52 s on 8 vCPUs (AMD EPYC)."]}